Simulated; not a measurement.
{"formula": "NaZnFe2(PO4)3", "space_group": "P2_12_12_1", "property": "orbital make-up of the electronic states", "method": {"name": "r²SCAN+U (U = 2.5 eV on Fe), with Löwdin's projections of the states", "program": "our DFT code", "known_error": "In our tests on eleven compounds of Cr to Ni, VASP's U, which acts on other orbitals than our DFT code's, gave the d states 1 to 9 points more of the valence edge, in one made the lowest empty state another band's, and moved the d states' centre up by up to 0.4 eV and the anion's p down by up to 0.6 in the five where those were compared, while another choice of orbitals often changes a share by 10 to 60% of itself."}, "notes": ["Our DFT code projects the states on free atoms' orbitals, made orthogonal by Löwdin's method, and our own script averages over energy, so counts and shares are approximate.", "A shell's centre is the mean energy of the middle 80% of its filled states, over all its element's atoms, and its marks are the means around their 10% and 90% points. Its count includes its share of the bonds, so a formally empty shell has one too.", "What a shell has below the lowest energy that is counted, as in the 2s bands of N, O and F, is left out, so its count can be short.", "In our tests against measurement (in arXiv:1505.05245 and arXiv:2007.11150), r²SCAN put the d states of Zn and Cd 1.6 to 3.2 eV too high.", "Energies are from the valence-band top, and states are counted down to −12 eV, or −17 for Zn 3d. A shell may have gaps between its marks, so its centre is a mean and needn't be a level. Weight in a distant band can pull a mark far out, and the centre too.", "The U lowers the filled states of the shell that it acts on and raises the empty ones, so these figures depend on its size.", "The shares of the highest filled and the lowest empty state are means over any states that are degenerate with them. Those within 0.3 eV can differ, since a flatter band nearby can outweigh that state.", "The rest of the states lies in shells that aren't named, such as most elements' outer s, or in no orbital, as between the atoms. Most metals' empty p shells aren't projected on, so their neighbours' counts and shares take in part of that weight.", "The remaining notes are on the crystal's structure and ground state.", "In our tests on oxides, the gap in r²SCAN with a U missed measured ones by 0.5 eV on average, and was about as often too wide as too narrow.", "r²SCAN+U can choose the wrong magnetic order, or give one to a crystal that really has none."], "structure": {"cell": {"a": 5.113, "b": 12.178, "c": 15.008}, "sites": [["Na", "4a", 0.0451, 0.0221, 0.2107], ["Zn", "4a", 0.0722, 0.2923, 0.7422], ["Fe", "4a", 0.0079, 0.2872, 0.1385], ["Fe", "4a", 0.2414, 0.919, 0.008], ["P", "4a", 0.0134, 0.5429, 0.6594], ["P", "4a", 0.021, 0.364, 0.9231], ["P", "4a", 0.0971, 0.2614, 0.3661], ["O", "4a", 0.0106, 0.3107, 0.014], ["O", "4a", 0.0228, 0.0084, 0.939], ["O", "4a", 0.0365, 0.8693, 0.1045], ["O", "4a", 0.0372, 0.7208, 0.2209], ["O", "4a", 0.0442, 0.9471, 0.7789], ["O", "4a", 0.0415, 0.9867, 0.5718], ["O", "4a", 0.0508, 0.175, 0.4398], ["O", "4a", 0.1143, 0.7181, 0.8508], ["O", "4a", 0.1772, 0.1385, 0.8194], ["O", "4a", 0.1773, 0.8087, 0.6418], ["O", "4a", 0.203, 0.4182, 0.1748], ["O", "4a", 0.2124, 0.6484, 0.3765]], "relaxed_in": "r²SCAN+U (U = 2.5 eV on Fe)", "starting_structure": "a measured one from the Crystallography Open Database"}, "values": {"filled_shells": {"Zn 3d": {"electrons_per_atom": 9.9, "centre_eV": -3.8, "lower_mark_eV": -5.3, "upper_mark_eV": -1.8}, "Fe 3d": {"electrons_per_atom": 5.6, "centre_eV": -5.57, "lower_mark_eV": -7.7, "upper_mark_eV": -1.8}, "P 3p": {"electrons_per_atom": 1.0, "centre_eV": -5.03, "lower_mark_eV": -6.9, "upper_mark_eV": -2.4}, "O 2p": {"electrons_per_atom": 5.1, "centre_eV": -2.83, "lower_mark_eV": -6.7, "upper_mark_eV": -0.5}}, "shares_within_0.3_eV_of_the_valence_band_top_percent": {"O 2p": 88, "Zn 3d": 6, "Fe 3d": 4, "the rest": 2}, "shares_within_0.3_eV_of_the_conduction_band_bottom_percent": {"Fe 3d": 89, "O 2p": 9, "P 3p": 1, "the rest": 1}, "shares_of_the_highest_filled_state_percent": {"O 2p": 87, "Zn 3d": 6, "Fe 3d": 5, "the rest": 2}, "shares_of_the_lowest_empty_state_percent": {"Fe 3d": 92, "O 2p": 5, "P 3p": 1, "the rest": 1}}, "ground_state": {"method": "r²SCAN+U", "program": "our DFT code", "energy_above_hull_meV_per_atom": 6, "magnetic_order": "ferrimagnetic"}, "run_times": {"this_property": ["Our DFT code, r²SCAN+U single point with density of states (76 atoms, 45 k-points, 220-point k-mesh for the density of states, spin-polarised): 18 min on 16 vCPUs (AMD EPYC)."]}}